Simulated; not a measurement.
{"formula": "Na3AmCl6", "space_group": "R3", "property": "orbital make-up of the electronic states", "method": {"name": "r²SCAN+rVV10, with Löwdin's projections of the states", "program": "our DFT code", "known_error": "In our tests on 61 crystals, our DFT code and VASP agreed within 0.05 eV on a centre and 1 point on a share nine times in ten, but another choice of orbitals often changes a share by 10 to 60% of itself, and typically moves a centre by 0.1 eV, or by 0.3 for an early metal's d and 0.7 for a metal's p."}, "notes": ["Our DFT code projects the states on free atoms' orbitals, made orthogonal by Löwdin's method, and our own script averages over energy, so counts and shares are approximate.", "A shell's centre is the mean energy of the middle 80% of its filled states, over all its element's atoms, and its marks are the means around their 10% and 90% points. Its count includes its share of the bonds, so a formally empty shell has one too.", "Energies are from the valence-band top, and states are counted down to −12 eV, or −17 for Am 6d and Cl 3p. A shell may have gaps between its marks, so its centre is a mean and needn't be a level. Weight in a distant band can pull a mark far out, and the centre too.", "In reality the 5f states of Am are much changed by spin–orbit coupling and by correlation, which are left out, so their figures are only a rough guide.", "The shares of the highest filled and the lowest empty state are means over any states that are degenerate with them. Those within 0.3 eV can differ, since a flatter band nearby can outweigh that state.", "The rest of the states lies in shells that aren't named, such as most elements' outer s, or in no orbital, as between the atoms. Most metals' empty p shells aren't projected on, so their neighbours' counts and shares take in part of that weight.", "The d shell of Am is wide enough to take in part of the neighbours' states, so its weight in the filled states can be too high.", "The remaining notes are on the crystal's structure and ground state.", "Nearly all the compounds of Am from which the hull is built are copies of like elements' compounds, so a missing competing phase is likelier than usual.", "A partly filled 5f shell has several states in r²SCAN, and a calculation can end in one that is up to 0.1 eV per atom above the lowest, with another gap and another ranking of the magnetic orders. In our tests against measurement, r²SCAN bound trivalent americium too weakly, by about 0.8 eV for each Am atom, and tetravalent by 0.4. So it can make americium divalent where it really isn't.", "The ground state's moments on americium are the spins alone, without the orbital moments that spin–orbit coupling brings. In trivalent americium, the usual kind, the orbital moment cancels the spin, so americium may really have no moment.", "r²SCAN puts the filled 5f levels of americium too high and the empty ones too low, so the real gap may be much wider than r²SCAN's, as it was by 1.5 to 2 eV in our tests of three dioxides.", "The ground state's two gaps alone don't show whether spin–orbit coupling has inverted the bands.", "With spin–orbit coupling a gap in r²SCAN+rVV10 is usually too narrow, unless the bands are inverted, so it needn't be nearer the real one than the gap without.", "r²SCAN+rVV10 can choose the wrong magnetic order, or give one to a crystal that really has none."], "caution": "The crystal's structure or ground state is in some doubt; see the notes after the results.", "values": {"filled_shells": {"Am 6d": {"electrons_per_atom": 1.8, "centre_eV": null, "lower_mark_eV": null, "upper_mark_eV": -2.4}, "Am 5f": {"electrons_per_atom": 6.2, "centre_eV": -0.61, "lower_mark_eV": -2.2, "upper_mark_eV": 0.0}, "Cl 3p": {"electrons_per_atom": 5.5, "centre_eV": -2.45, "lower_mark_eV": -3.4, "upper_mark_eV": -1.7}}, "shares_within_0.3_eV_of_the_valence_band_top_percent": {"Am 5f": 83, "Cl 3p": 16, "the rest": 1}, "shares_within_0.3_eV_of_the_conduction_band_bottom_percent": {"Am 5f": 87, "Cl 3p": 12, "the rest": 1}, "shares_of_the_highest_filled_state_percent": {"Am 5f": 78, "Cl 3p": 21, "the rest": 1}, "shares_of_the_lowest_empty_state_percent": {"Am 5f": 88, "Cl 3p": 11, "the rest": 1}, "other_spins_edge_below_the_valence_band_top_eV": 1.64, "other_spins_edge_above_the_conduction_band_bottom_eV": 2.56, "top_and_bottom_have_opposite_spins": false}, "structure": {"cell": {"a": 6.931, "c": 18.804}, "sites": [["Na", "3a", 0, 0, 0], ["Na", "3a", 0, 0, 0.1984], ["Na", "3a", 0, 0, 0.4951], ["Am", "3a", 0, 0, 0.6925], ["Cl", "9b", 0.0306, 0.3507, 0.7655], ["Cl", "9b", 0.0305, 0.6651, 0.2658]], "relaxed_in": "r²SCAN+rVV10", "starting_structure": "a guess, made by putting other elements into another crystal's structure, with its cell estimated from like compounds, by learned potentials and a fit to DFT's volumes"}, "ground_state": {"method": "r²SCAN+rVV10", "program": "our DFT code", "energy_above_hull_meV_per_atom": 31, "magnetic_order": "ferromagnetic", "kind_of_order_is_decided_in_this_method": false}, "notes_on_the_results": {"notes": ["Part of Am 6d lies far down, among the s bands, which pull its lower mark down to −14.6 eV, and can pull its centre too, which comes out at −5.64 eV, so neither is given as a value.", "The remaining notes are on the crystal's structure and ground state.", "The magnetic order is undecided, since the lowest states are too close to rank with confidence.", "A distortion to a lower symmetry strains the crystal by up to 1.3% and shifts atoms by up to 0.04 Å, which is averaged out in the structure that is given."]}, "run_times": {"this_property": ["Our DFT code, r²SCAN+rVV10 single point with density of states (10 atoms, 5×5×5 k-mesh, 900-point k-mesh for the density of states, spin-polarised): 4.0 min on 16 vCPUs (Intel Xeon)."]}}